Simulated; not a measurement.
{"material": "amorphous Ti₀.₈Y₀.₂O₁.₉ on InGaP₂", "family": "amorphous insulators on silicon, germanium and other cubic channels", "design": {"channel": "InGaP2", "host": "Ti", "guest": "Y", "share": 0.2, "nitrogen": 0}, "what": "one periodic stack of amorphous Ti₀.₈Y₀.₂O₁.₉ and InGaP₂(001), with two interfaces", "formula": "Ga24In24Ti40Y10O107P40", "method": "A stack is periodic, with two abrupt interfaces on InGaP₂(001), and has no native oxide, interlayer, hydrogen or fixed charge. Both of the channel's faces end in Ga and In. The insulator has just enough extra anions to take the electrons of the faces' cut bonds. The channel is an unstrained, ordered cell of eight atoms, and not a random alloy. The insulator was melted and quenched between the faces by the learned potential PET-MAD, with every mass set to 25 u, under restraints that keep the channel whole, its back bonds free of anions, the anions apart and the film unpolarised. Then r²SCAN relaxed it for up to about eight steps at one k-point, with the channel's inner planes held, and lined up the two sides by the potentials at their atoms. The insulator's edges are medians over 6 cells of the glass alone, which PET-MAD quenched and r²SCAN relaxed. They are from PBE0 with 1/ε∞ of exact exchange, in one snapshot of PET-MAD's zero-point and 300 K vibrations. The channel's edges are HSE06's at r²SCAN's lattice, with the valence edge raised as spin–orbit coupling raises r²SCAN's. The code is our DFT code, but for the channel's lattice and spin–orbit shift and the glass's ε∞, which are VASP's.", "check_against_measurements": {"summary": "This method failed its check, against internal photoemission from one group on 12 channels and photoemission from seven groups on silicon. Between channels, a change in the insulator's conduction edge over the channel's valence edge was 0.68 eV off (root mean square), where 0.5 was allowed and predicting no change gives 0.70. A change of insulator was 0.69 eV off for electrons, against 0.64, and 0.87 for holes, against 0.92. Without silica, both were about twice as far off as predicting no change. Against internal photoemission, the conduction edges of insulators other than silica lay 0.5 eV too low on silicon, on average, and 0.5 eV too high on germanium. Barriers for holes were 0.7 eV too high on average, and Al₂O₃'s and HfO₂'s on silicon 0.9 to 2.3 eV too high. Nine of the alloy channels weren't compared, SiGe among them. The channel's gap, which the barrier for electrons subtracts, is unchecked, as are the density, the permittivity and the bonds.", "properties": {}}, "caveats": ["The potential feels no long-range field, and it sets where the ions near the interface end up, and so the interface's dipole. Melting eight pairs again in r²SCAN moved their mean barriers by up to 0.7 eV, and the standard errors leave that out.", "A stack has a gap if r²SCAN gives it over 0.3 eV at its one k-point. The others are averaged in, and the mean is unsound if they are the majority.", "By our own rule, a cell is partly crystallised if its cations' strongest Bragg peak is over half a perfect crystal's. Glassy ones have 0.15 to 0.4 of it, and some lie between.", "The hybrid's gaps of these glasses can miss those of real films by about 2 eV either way. Silica's is 9.9 eV against a measured 8.9 (Afanas'ev and Stesmans, 2000)."], "this_stack": {"electron_barrier_ev": 0.93, "hole_barrier_ev": 2.253, "r2scan_gap_at_one_k_point_ev": 1.849}, "mean_of_all_stacks": {"electron_barrier_ev": 0.818, "hole_barrier_ev": 2.365, "percent_with_a_gap": 100.0}, "partly_crystallised": false, "strongest_bragg_peak_of_the_cations": 0.184, "mean_atom_of_the_channel_faces": {"bonds_to_insulator_anions": 2.125, "bonds_to_insulator_cations": 0.188, "bonds_along_the_face": 0.0, "share_with_under_four_bonds": 0.0}, "largest_force_left_ev_angstrom": 0.329, "quench_ps": 14.4, "structure_from_learned_potential": {"lattice_angstrom": [[11.355, 0.0, 0.0], [0.0, 11.355, 0.0], [0.0, 0.0, 31.906]], "sites_fractional": [["Ga", 0.0338, 0.0158, 0.4504], ["In", 0.2536, 0.2537, 0.4437], ["Ga", 0.9727, 0.4767, 0.4332], ["In", 0.2865, 0.7741, 0.4563], ["Ga", 0.4951, 0.0049, 0.4447], ["In", 0.7349, 0.2235, 0.4546], ["Ga", 0.5031, 0.4887, 0.4372], ["In", 0.717, 0.7051, 0.4464], ["P", 0.1144, 0.3671, 0.3977], ["P", 0.388, 0.1293, 0.3985], ["P", 0.1207, 0.8632, 0.4075], ["P", 0.3901, 0.6353, 0.4024], ["P", 0.6207, 0.3546, 0.4006], ["P", 0.8908, 0.1195, 0.4066], ["P", 0.612, 0.867, 0.4045], ["P", 0.877, 0.6268, 0.3982], ["Ga", 0.9953, 0.2425, 0.3562], ["In", 0.2469, 0.9956, 0.3587], ["Ga", 0.0021, 0.7522, 0.3572], ["In", 0.2529, 0.5051, 0.3577], ["Ga", 0.5, 0.2486, 0.3544], ["In", 0.7529, 0.9967, 0.3596], ["Ga", 0.5001, 0.7526, 0.3557], ["In", 0.745, 0.4922, 0.3555], ["P", 0.1144, 0.125, 0.3114], ["P", 0.3856, 0.375, 0.3114], ["P", 0.1144, 0.625, 0.3114], ["P", 0.3856, 0.875, 0.3114], ["P", 0.6144, 0.125, 0.3114], ["P", 0.8856, 0.375, 0.3114], ["P", 0.6144, 0.625, 0.3114], ["P", 0.8856, 0.875, 0.3114], ["Ga", 0.0, 0.0, 0.2669], ["In", 0.25, 0.25, 0.2669], ["Ga", 0.0, 0.5, 0.2669], ["In", 0.25, 0.75, 0.2669], ["Ga", 0.5, 0.0, 0.2669], ["In", 0.75, 0.25, 0.2669], ["Ga", 0.5, 0.5, 0.2669], ["In", 0.75, 0.75, 0.2669], ["P", 0.1144, 0.375, 0.2224], ["P", 0.3856, 0.125, 0.2224], ["P", 0.1144, 0.875, 0.2224], ["P", 0.3856, 0.625, 0.2224], ["P", 0.6144, 0.375, 0.2224], ["P", 0.8856, 0.125, 0.2224], ["P", 0.6144, 0.875, 0.2224], ["P", 0.8856, 0.625, 0.2224], ["Ga", 0.0, 0.25, 0.1779], ["In", 0.25, 0.0, 0.1779], ["Ga", 0.0, 0.75, 0.1779], ["In", 0.25, 0.5, 0.1779], ["Ga", 0.5, 0.25, 0.1779], ["In", 0.75, 0.0, 0.1779], ["Ga", 0.5, 0.75, 0.1779], ["In", 0.75, 0.5, 0.1779], ["P", 0.1144, 0.125, 0.1335], ["P", 0.3856, 0.375, 0.1335], ["P", 0.1144, 0.625, 0.1335], ["P", 0.3856, 0.875, 0.1335], ["P", 0.6144, 0.125, 0.1335], ["P", 0.8856, 0.375, 0.1335], ["P", 0.6144, 0.625, 0.1335], ["P", 0.8856, 0.875, 0.1335], ["Ga", 0.0015, 0.0019, 0.0879], ["In", 0.2467, 0.2504, 0.0852], ["Ga", 0.0048, 0.4938, 0.0874], ["In", 0.2498, 0.7479, 0.09], ["Ga", 0.5011, 0.0062, 0.0867], ["In", 0.7499, 0.2469, 0.0857], ["Ga", 0.4999, 0.4981, 0.0901], ["In", 0.748, 0.7532, 0.0905], ["P", 0.1178, 0.3761, 0.037], ["P", 0.3813, 0.1252, 0.0377], ["P", 0.1104, 0.8664, 0.0447], ["P", 0.3818, 0.6178, 0.0469], ["P", 0.6037, 0.3757, 0.0431], ["P", 0.8909, 0.1227, 0.0399], ["P", 0.6291, 0.8882, 0.0438], ["P", 0.8794, 0.62, 0.0497], ["Ga", 0.983, 0.2579, 0.9902], ["In", 0.2723, 0.9562, 0.0016], ["Ga", 0.9857, 0.739, 0.0024], ["In", 0.2526, 0.5125, 0.9907], ["Ga", 0.4691, 0.2847, 0.9937], ["In", 0.7936, 0.968, 0.9932], ["Ga", 0.5149, 0.7421, 0.013], ["In", 0.7483, 0.4983, 0.0032], ["O", 0.3008, 0.2342, 0.5079], ["O", 0.7105, 0.0026, 0.7681], ["O", 0.702, 0.869, 0.6955], ["Ti", 0.8905, 0.1117, 0.9017], ["O", 0.1998, 0.0416, 0.7463], ["O", 0.337, 0.8586, 0.8785], ["O", 0.8025, 0.5703, 0.9444], ["O", 0.0547, 0.4937, 0.6526], ["Ti", 0.3002, 0.0907, 0.7049], ["O", 0.542, 0.4023, 0.683], ["O", 0.7669, 0.4214, 0.5423], ["O", 0.1993, 0.2099, 0.6885], ["O", 0.032, 0.5008, 0.486], ["O", 0.2968, 0.4334, 0.6692], ["Y", 0.2763, 0.3563, 0.7333], ["O", 0.9464, 0.8759, 0.6874], ["Ti", 0.6577, 0.965, 0.6407], ["Ti", 0.2172, 0.5541, 0.6442], ["O", 0.1879, 0.68, 0.6781], ["Ti", 0.6624, 0.6424, 0.9243], ["O", 0.5859, 0.4287, 0.5964], ["O", 0.8286, 0.4479, 0.7143], ["Ti", 0.0487, 0.7164, 0.7051], ["Ti", 0.7321, 0.3253, 0.6014], ["Ti", 0.5999, 0.06, 0.5415], ["O", 0.6639, 0.6104, 0.682], ["O", 0.4608, 0.2838, 0.8641], ["O", 0.2152, 0.1247, 0.572], ["Y", 0.8722, 0.0803, 0.559], ["O", 0.1, 0.7886, 0.7545], ["O", 0.9916, 0.4959, 0.5635], ["O", 0.7219, 0.9463, 0.5432], ["O", 0.1711, 0.089, 0.4694], ["O", 0.4949, 0.8466, 0.6579], ["Ti", 0.8473, 0.3038, 0.8321], ["Ti", 0.3201, 0.6372, 0.8052], ["O", 0.9776, 0.5796, 0.889], ["Ti", 0.5472, 0.2286, 0.6863], ["O", 0.3776, 0.0444, 0.823], ["O", 0.4589, 0.2328, 0.64], ["Ti", 0.9868, 0.4262, 0.7037], ["O", 0.4084, 0.831, 0.9814], ["Ti", 0.6953, 0.0013, 0.8284], ["O", 0.716, 0.8137, 0.6181], ["O", 0.2649, 0.5242, 0.7688], ["O", 0.1482, 0.3067, 0.6105], ["O", 0.2645, 0.6701, 0.51], ["O", 0.3736, 0.4089, 0.4597], ["O", 0.5475, 0.7718, 0.7429], ["O", 0.413, 0.208, 0.7219], ["O", 0.8217, 0.9989, 0.8589], ["Ti", 0.6727, 0.4574, 0.7148], ["O", 0.368, 0.9353, 0.4728], ["O", 0.0222, 0.1324, 0.8591], ["O", 0.1882, 0.6176, 0.5886], ["Y", 0.392, 0.4582, 0.895], ["O", 0.2387, 0.3575, 0.8677], ["O", 0.832, 0.0933, 0.7104], ["O", 0.0816, 0.3721, 0.7462], ["O", 0.2268, 0.4482, 0.5324], ["Y", 0.5603, 0.6713, 0.6245], ["O", 0.812, 0.4647, 0.6238], ["O", 0.8724, 0.2434, 0.5979], ["O", 0.2172, 0.8783, 0.9445], ["Y", 0.067, 0.1393, 0.7877], ["Ti", 0.8414, 0.9248, 0.7293], ["O", 0.3725, 0.39, 0.9638], ["O", 0.3438, 0.7977, 0.7921], ["O", 0.7504, 0.693, 0.8744], ["Ti", 0.1073, 0.5688, 0.5297], ["Ti", 0.621, 0.4939, 0.5312], ["O", 0.4158, 0.7645, 0.5791], ["O", 0.4001, 0.969, 0.7341], ["O", 0.9521, 0.6872, 0.8136], ["Ti", 0.4407, 0.391, 0.6236], ["O", 0.2331, 0.1465, 0.8862], ["Ti", 0.7509, 0.1661, 0.7586], ["Ti", 0.8834, 0.8273, 0.6307], ["O", 0.9561, 0.2802, 0.6814], ["O", 0.4266, 0.0476, 0.5403], ["O", 0.8895, 0.2301, 0.7794], ["Y", 0.6395, 0.5806, 0.8298], ["Ti", 0.3042, 0.9494, 0.7851], ["Ti", 0.9093, 0.364, 0.5155], ["O", 0.7034, 0.1739, 0.8187], ["O", 0.2775, 0.0293, 0.6512], ["O", 0.3155, 0.6195, 0.9344], ["O", 0.5268, 0.7734, 0.9088], ["O", 0.7088, 0.2456, 0.651], ["O", 0.8949, 0.8331, 0.97], ["Ti", 0.9691, 0.5075, 0.9414], ["Ti", 0.0285, 0.8449, 0.8009], ["Y", 0.1619, 0.9635, 0.8853], ["O", 0.89, 0.3871, 0.9769], ["Ti", 0.7515, 0.7691, 0.5528], ["O", 0.9424, 0.6883, 0.6554], ["O", 0.6729, 0.1805, 0.5635], ["Ti", 0.876, 0.1698, 0.6561], ["Y", 0.3737, 0.9441, 0.5993], ["Ti", 0.106, 0.2809, 0.8853], ["Ti", 0.2784, 0.0574, 0.5171], ["Ti", 0.3389, 0.6368, 0.561], ["O", 0.5583, 0.9982, 0.5988], ["Ti", 0.6859, 0.7091, 0.7281], ["O", 0.5823, 0.0561, 0.6852], ["O", 0.0117, 0.1694, 0.9395], ["O", 0.3919, 0.5643, 0.6183], ["O", 0.795, 0.7453, 0.5013], ["O", 0.018, 0.0994, 0.6342], ["Ti", 0.1865, 0.2926, 0.556], ["Y", 0.6185, 0.2024, 0.8955], ["Ti", 0.3956, 0.384, 0.5182], ["O", 0.8419, 0.2126, 0.5081], ["Y", 0.0748, 0.5196, 0.7996], ["O", 0.8052, 0.0157, 0.6287], ["Ti", 0.9309, 0.5564, 0.6131], ["O", 0.444, 0.5701, 0.8347], ["O", 0.3684, 0.3395, 0.5767], ["O", 0.244, 0.2366, 0.7965], ["O", 0.641, 0.6536, 0.56], ["O", 0.8727, 0.7008, 0.5848], ["Ti", 0.329, 0.2048, 0.844], ["O", 0.6042, 0.848, 0.8265], ["O", 0.0753, 0.3897, 0.9268], ["O", 0.764, 0.4302, 0.8268], ["O", 0.6535, 0.5617, 0.7596], ["O", 0.0073, 0.3548, 0.8399], ["O", 0.2173, 0.9174, 0.5429], ["O", 0.9841, 0.9737, 0.5053], ["O", 0.9716, 0.9006, 0.5876], ["O", 0.1548, 0.9488, 0.8158], ["O", 0.5886, 0.5249, 0.8985], ["O", 0.8153, 0.2493, 0.8873], ["O", 0.8597, 0.3843, 0.4598], ["Ti", 0.3489, 0.7757, 0.9303], ["O", 0.6179, 0.5615, 0.4736], ["O", 0.6112, 0.6495, 0.9798], ["O", 0.5775, 0.0233, 0.8742], ["Ti", 0.0609, 0.8695, 0.54], ["O", 0.4505, 0.5361, 0.5354], ["O", 0.0097, 0.8441, 0.8665], ["Ti", 0.1621, 0.1583, 0.6323], ["O", 0.0582, 0.6081, 0.9738], ["O", 0.5539, 0.3555, 0.5117], ["Ti", 0.5292, 0.9026, 0.71], ["O", 0.0126, 0.5841, 0.7324], ["O", 0.1939, 0.6322, 0.8362], ["O", 0.6594, 0.2808, 0.7352], ["O", 0.7806, 0.0646, 0.9382], ["Ti", 0.5005, 0.8826, 0.8663], ["O", 0.5609, 0.223, 0.9547], ["O", 0.6011, 0.0891, 0.4796], ["O", 0.0476, 0.2807, 0.5289], ["O", 0.0491, 0.7249, 0.522], ["O", 0.9486, 0.9657, 0.7758], ["Ti", 0.9163, 0.7105, 0.8679], ["O", 0.8176, 0.773, 0.7521]]}, "structure_after_r2scan": {"lattice_angstrom": [[11.355, 0.0, 0.0], [0.0, 11.355, 0.0], [0.0, 0.0, 31.906]], "sites_fractional": [["Ga", 0.0256, 0.0232, 0.4493], ["In", 0.2507, 0.2642, 0.4445], ["Ga", 0.9841, 0.4915, 0.4358], ["In", 0.272, 0.7692, 0.4532], ["Ga", 0.4979, 0.0085, 0.4424], ["In", 0.7243, 0.2205, 0.4544], ["Ga", 0.4983, 0.4944, 0.4382], ["In", 0.7148, 0.7062, 0.446], ["P", 0.1102, 0.3696, 0.3976], ["P", 0.3863, 0.1354, 0.399], ["P", 0.1134, 0.8681, 0.4068], ["P", 0.3874, 0.6379, 0.4014], ["P", 0.6188, 0.3599, 0.4022], ["P", 0.8859, 0.1278, 0.4061], ["P", 0.6113, 0.8682, 0.4037], ["P", 0.8743, 0.6284, 0.3983], ["Ga", 0.9953, 0.2447, 0.3556], ["In", 0.2473, 0.9974, 0.3591], ["Ga", 0.0, 0.7515, 0.357], ["In", 0.2514, 0.5038, 0.3576], ["Ga", 0.5012, 0.2501, 0.3546], ["In", 0.7529, 0.998, 0.3593], ["Ga", 0.5001, 0.7534, 0.355], ["In", 0.746, 0.493, 0.3558], ["P", 0.1144, 0.125, 0.3114], ["P", 0.3856, 0.375, 0.3114], ["P", 0.1144, 0.625, 0.3114], ["P", 0.3856, 0.875, 0.3114], ["P", 0.6144, 0.125, 0.3114], ["P", 0.8856, 0.375, 0.3114], ["P", 0.6144, 0.625, 0.3114], ["P", 0.8856, 0.875, 0.3114], ["Ga", 0.0, 0.0, 0.2669], ["In", 0.25, 0.25, 0.2669], ["Ga", 0.0, 0.5, 0.2669], ["In", 0.25, 0.75, 0.2669], ["Ga", 0.5, 0.0, 0.2669], ["In", 0.75, 0.25, 0.2669], ["Ga", 0.5, 0.5, 0.2669], ["In", 0.75, 0.75, 0.2669], ["P", 0.1144, 0.375, 0.2224], ["P", 0.3856, 0.125, 0.2224], ["P", 0.1144, 0.875, 0.2224], ["P", 0.3856, 0.625, 0.2224], ["P", 0.6144, 0.375, 0.2224], ["P", 0.8856, 0.125, 0.2224], ["P", 0.6144, 0.875, 0.2224], ["P", 0.8856, 0.625, 0.2224], ["Ga", 0.0, 0.25, 0.1779], ["In", 0.25, 0.0, 0.1779], ["Ga", 0.0, 0.75, 0.1779], ["In", 0.25, 0.5, 0.1779], ["Ga", 0.5, 0.25, 0.1779], ["In", 0.75, 0.0, 0.1779], ["Ga", 0.5, 0.75, 0.1779], ["In", 0.75, 0.5, 0.1779], ["P", 0.1144, 0.125, 0.1335], ["P", 0.3856, 0.375, 0.1335], ["P", 0.1144, 0.625, 0.1335], ["P", 0.3856, 0.875, 0.1335], ["P", 0.6144, 0.125, 0.1335], ["P", 0.8856, 0.375, 0.1335], ["P", 0.6144, 0.625, 0.1335], ["P", 0.8856, 0.875, 0.1335], ["Ga", 0.0002, 0.0016, 0.0886], ["In", 0.2476, 0.2513, 0.0857], ["Ga", 0.0062, 0.4934, 0.0876], ["In", 0.249, 0.7486, 0.0903], ["Ga", 0.5002, 0.0088, 0.0865], ["In", 0.7491, 0.2461, 0.0859], ["Ga", 0.4987, 0.4997, 0.0896], ["In", 0.745, 0.756, 0.0901], ["P", 0.1214, 0.3767, 0.0369], ["P", 0.3831, 0.1315, 0.037], ["P", 0.1078, 0.8675, 0.0456], ["P", 0.3832, 0.6229, 0.0462], ["P", 0.6007, 0.3735, 0.0423], ["P", 0.8896, 0.1205, 0.04], ["P", 0.6291, 0.8944, 0.0431], ["P", 0.879, 0.6207, 0.0505], ["Ga", 0.9876, 0.2509, 0.9913], ["In", 0.2666, 0.9659, 0.0039], ["Ga", 0.983, 0.7424, 0.0036], ["In", 0.2508, 0.5235, 0.9907], ["Ga", 0.466, 0.2927, 0.9901], ["In", 0.7925, 0.9707, 0.9902], ["Ga", 0.5097, 0.7539, 0.012], ["In", 0.7605, 0.4822, 0.0065], ["O", 0.2939, 0.236, 0.5089], ["O", 0.7046, 0.0109, 0.7686], ["O", 0.6892, 0.8864, 0.6979], ["Ti", 0.8786, 0.1312, 0.9009], ["O", 0.1871, 0.0575, 0.7482], ["O", 0.32, 0.896, 0.8813], ["O", 0.8043, 0.5596, 0.9475], ["O", 0.0509, 0.5132, 0.6494], ["Ti", 0.2869, 0.1101, 0.7067], ["O", 0.5331, 0.4193, 0.6847], ["O", 0.7475, 0.437, 0.5438], ["O", 0.1859, 0.2308, 0.6918], ["O", 0.0835, 0.5711, 0.4701], ["O", 0.2911, 0.4486, 0.6669], ["Y", 0.2652, 0.3803, 0.7321], ["O", 0.934, 0.8857, 0.6892], ["Ti", 0.6463, 0.982, 0.641], ["Ti", 0.2126, 0.5741, 0.643], ["O", 0.1871, 0.6991, 0.6782], ["Ti", 0.6766, 0.642, 0.9277], ["O", 0.5766, 0.4533, 0.5988], ["O", 0.816, 0.4701, 0.7141], ["Ti", 0.047, 0.7452, 0.7029], ["Ti", 0.7213, 0.3454, 0.5996], ["Ti", 0.5928, 0.0788, 0.5429], ["O", 0.6516, 0.6285, 0.6836], ["O", 0.4561, 0.3073, 0.8609], ["O", 0.2152, 0.1396, 0.5826], ["Y", 0.8695, 0.0972, 0.5626], ["O", 0.1017, 0.8005, 0.7576], ["O", 0.9823, 0.5119, 0.5542], ["O", 0.7154, 0.9658, 0.5459], ["O", 0.1676, 0.0933, 0.4654], ["O", 0.4874, 0.8666, 0.6584], ["Ti", 0.857, 0.3436, 0.835], ["Ti", 0.3221, 0.6653, 0.8041], ["O", 0.9817, 0.6086, 0.8964], ["Ti", 0.5377, 0.2462, 0.6881], ["O", 0.3663, 0.0854, 0.8175], ["O", 0.4564, 0.2516, 0.6403], ["Ti", 0.9734, 0.4529, 0.6988], ["O", 0.3999, 0.8419, 0.9814], ["Ti", 0.6827, 0.9945, 0.8281], ["O", 0.7099, 0.8317, 0.6203], ["O", 0.2644, 0.5562, 0.7661], ["O", 0.1312, 0.3246, 0.6108], ["O", 0.2603, 0.6903, 0.5117], ["O", 0.3677, 0.4167, 0.4604], ["O", 0.5267, 0.7868, 0.7421], ["O", 0.403, 0.2283, 0.722], ["O", 0.8108, 0.0194, 0.8576], ["Ti", 0.6612, 0.4745, 0.7172], ["O", 0.3646, 0.9385, 0.4697], ["O", 0.0095, 0.1796, 0.856], ["O", 0.1838, 0.6293, 0.5877], ["Y", 0.398, 0.4821, 0.8957], ["O", 0.2429, 0.3948, 0.8626], ["O", 0.8288, 0.1099, 0.7139], ["O", 0.0723, 0.413, 0.7416], ["O", 0.2099, 0.4475, 0.5294], ["Y", 0.5528, 0.6925, 0.6253], ["O", 0.816, 0.4906, 0.6219], ["O", 0.8626, 0.2783, 0.5888], ["O", 0.2053, 0.9006, 0.9468], ["Y", 0.0524, 0.1533, 0.7873], ["Ti", 0.8275, 0.9339, 0.7323], ["O", 0.3722, 0.4052, 0.9623], ["O", 0.366, 0.8338, 0.8047], ["O", 0.756, 0.7158, 0.8816], ["Ti", 0.1118, 0.585, 0.5237], ["Ti", 0.6058, 0.5108, 0.5325], ["O", 0.4024, 0.7939, 0.5812], ["O", 0.3876, 0.9866, 0.7356], ["O", 0.9486, 0.7141, 0.8181], ["Ti", 0.4312, 0.41, 0.6248], ["O", 0.2254, 0.1816, 0.881], ["Ti", 0.7319, 0.182, 0.765], ["Ti", 0.8795, 0.8411, 0.6294], ["O", 0.9456, 0.303, 0.6813], ["O", 0.4235, 0.0608, 0.5377], ["O", 0.871, 0.249, 0.7856], ["Y", 0.6381, 0.6197, 0.8317], ["Ti", 0.2966, 0.9765, 0.7872], ["Ti", 0.8949, 0.3565, 0.5249], ["O", 0.663, 0.1709, 0.817], ["O", 0.2628, 0.045, 0.6556], ["O", 0.306, 0.6369, 0.9338], ["O", 0.4958, 0.7807, 0.9027], ["O", 0.7106, 0.2671, 0.6522], ["O", 0.8884, 0.8279, 0.9689], ["Ti", 0.9748, 0.5126, 0.9437], ["Ti", 0.0312, 0.8631, 0.804], ["Y", 0.1532, 0.9972, 0.8906], ["O", 0.9, 0.3834, 0.9774], ["Ti", 0.7383, 0.7895, 0.5517], ["O", 0.9602, 0.712, 0.6483], ["O", 0.6547, 0.2038, 0.5668], ["Ti", 0.8581, 0.1841, 0.6627], ["Y", 0.3552, 0.981, 0.5982], ["Ti", 0.1096, 0.3179, 0.8776], ["Ti", 0.2864, 0.05, 0.5057], ["Ti", 0.3342, 0.6625, 0.5632], ["O", 0.5461, 0.0177, 0.5997], ["Ti", 0.6679, 0.7249, 0.7298], ["O", 0.5744, 0.0753, 0.6863], ["O", 0.0016, 0.1585, 0.9402], ["O", 0.3861, 0.5884, 0.6195], ["O", 0.7818, 0.7656, 0.5005], ["O", 0.9964, 0.1239, 0.633], ["Ti", 0.1784, 0.2938, 0.5576], ["Y", 0.6043, 0.2027, 0.8891], ["Ti", 0.3809, 0.3968, 0.5194], ["O", 0.8214, 0.2151, 0.5086], ["Y", 0.0718, 0.5625, 0.7921], ["O", 0.7906, 0.0413, 0.6296], ["Ti", 0.9332, 0.5757, 0.6063], ["O", 0.4397, 0.5972, 0.8348], ["O", 0.3551, 0.3581, 0.5789], ["O", 0.223, 0.268, 0.7935], ["O", 0.6257, 0.6759, 0.5598], ["O", 0.8602, 0.7203, 0.5829], ["Ti", 0.321, 0.2402, 0.8394], ["O", 0.6109, 0.8365, 0.8262], ["O", 0.0787, 0.3973, 0.9253], ["O", 0.7653, 0.4631, 0.8277], ["O", 0.6394, 0.5806, 0.7616], ["O", 0.0084, 0.4069, 0.8377], ["O", 0.2117, 0.942, 0.5396], ["O", 0.9751, 0.9887, 0.5046], ["O", 0.9663, 0.9221, 0.5884], ["O", 0.1488, 0.9763, 0.8193], ["O", 0.5916, 0.5404, 0.8969], ["O", 0.7993, 0.2681, 0.8845], ["O", 0.89, 0.4105, 0.4722], ["Ti", 0.3378, 0.7951, 0.9299], ["O", 0.6092, 0.571, 0.4745], ["O", 0.6078, 0.6723, 0.9768], ["O", 0.5564, 0.0179, 0.8682], ["Ti", 0.0537, 0.8893, 0.54], ["O", 0.4342, 0.5513, 0.5364], ["O", 0.0085, 0.8726, 0.8706], ["Ti", 0.1439, 0.1806, 0.635], ["O", 0.0625, 0.6077, 0.9777], ["O", 0.5397, 0.371, 0.5142], ["Ti", 0.5167, 0.9207, 0.7101], ["O", 0.9926, 0.6181, 0.7274], ["O", 0.1923, 0.668, 0.8327], ["O", 0.65, 0.2973, 0.7373], ["O", 0.7707, 0.0756, 0.9363], ["Ti", 0.4744, 0.8774, 0.8585], ["O", 0.5492, 0.2324, 0.9485], ["O", 0.5966, 0.0935, 0.4794], ["O", 0.0375, 0.2708, 0.5321], ["O", 0.0425, 0.7442, 0.5265], ["O", 0.9436, 0.9746, 0.7776], ["Ti", 0.9199, 0.7367, 0.8739], ["O", 0.8002, 0.7873, 0.7553]]}, "definitions": "The barrier for holes is the channel's valence edge less the insulator's, and that for electrons is the insulator's conduction edge less the channel's. By our own rule, the glass's valence edge passes over one filled level for every 20 anions, which in oxides usually puts it 0.2 to 0.7 eV under the highest, and with nitrogen can put it further. Its conduction edge passes over up to as many empty levels that are spread over fewer than ten atoms.", "run_times": ["r²SCAN and HSE06 on the channel's crystal in our DFT code (8 atoms): 85 s on 16 vCPUs (Intel Xeon).", "melt, quench and vibrations of the glass with PET-MAD, 6 runs (116 atoms): 1,840 to 1,941 s each on 4 vCPUs (AMD EPYC).", "r²SCAN relaxation of the glass in our DFT code, 6 runs (116 atoms): 172 to 366 s each on 16 vCPUs (AMD EPYC).", "levels of the glass in our DFT code, once with HSE06 and twice with dielectric-dependent PBE0, 6 runs (116 atoms): 298 to 775 s each on 16 vCPUs (AMD EPYC, Intel Xeon).", "melt and quench of the insulator on the channel with PET-MAD, 10 runs (245 atoms): 1,156 to 2,192 s each on 16 vCPUs (AMD EPYC).", "r²SCAN relaxation of the stack in our DFT code, 10 runs (245 atoms): 227 to 629 s each on 16 vCPUs (AMD EPYC, Intel Xeon)."]}